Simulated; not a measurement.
{"formula": "Y2W2O7(TeO3)2", "space_group": "P-1", "property": "electric field gradients and quadrupole couplings", "method": {"name": "r²SCAN", "program": "dft", "known_error": "In our tests on 74 crystals, 83 quadrupole couplings of various elements lay typically 10% from the measured ones, and within 25% four times in five, though small ones can be far off."}, "notes": ["The gradients are for atoms at rest. Vzz is the tensor's principal value of largest size. A coupling is the size of eQVzz/h, for the isotope's tabulated quadrupole moment Q (Stone, IAEA, INDC(NDS)-0833, 2021). A site's number counts its element's sites in the structure's order.", "Spin–orbit coupling is left out, which can move the gradients at and beside W and Te. In our tests it moved some heavy elements' by next to nothing, and Bi's in Bi₂Se₃ by over half.", "We haven't compared a gradient at W1 and W2 with measurement, so the known error doesn't cover it.", "The remaining notes are on the crystal's structure and ground state.", "In a wide-gap oxide of Ti, V, Nb, Ta, Mo or W, the gap in r²SCAN is typically 0 to 15% below the measured edge of absorption, by our tests."], "caution": "Some of these results are doubtful; see the notes after them.", "values": {"sites": {"Y1": {"Vzz_1e21_V_per_m2": 4.37, "asymmetry": 0.09}, "Y2": {"Vzz_1e21_V_per_m2": -7.7, "asymmetry": 0.35}, "W1": {"Vzz_1e21_V_per_m2": -18.0, "asymmetry": 0.71}, "W2": {"Vzz_1e21_V_per_m2": 26.8, "asymmetry": 0.66}, "Te1": {"Vzz_1e21_V_per_m2": -48.1, "asymmetry": 0.37}, "Te2": {"Vzz_1e21_V_per_m2": -52.1, "asymmetry": 0.32}, "O1": {"Vzz_1e21_V_per_m2": -1.61, "asymmetry": 0.76, "Vzz_axis": "at 60° to its shortest bond (to W)", "isotope": "17O", "quadrupole_coupling_size_MHz": 0.994, "highest_NQR_line_MHz": 0.274}, "O2": {"Vzz_1e21_V_per_m2": 11.7, "asymmetry": 0.29, "Vzz_axis": "towards a neighbouring Te", "isotope": "17O", "quadrupole_coupling_size_MHz": 7.26, "highest_NQR_line_MHz": 2.14}, "O3": {"Vzz_1e21_V_per_m2": 9.97, "asymmetry": 0.38, "Vzz_axis": "towards a neighbouring Te", "isotope": "17O", "quadrupole_coupling_size_MHz": 6.17, "highest_NQR_line_MHz": 1.8}, "O4": {"Vzz_1e21_V_per_m2": -3.69, "asymmetry": 0.87, "Vzz_axis": "at 50° to its shortest bond (to W)", "isotope": "17O", "quadrupole_coupling_size_MHz": 2.29, "highest_NQR_line_MHz": 0.618}, "O5": {"Vzz_1e21_V_per_m2": 10.4, "asymmetry": 0.37, "Vzz_axis": "towards a neighbouring Te", "isotope": "17O", "quadrupole_coupling_size_MHz": 6.46, "highest_NQR_line_MHz": 1.89}, "O6": {"Vzz_1e21_V_per_m2": 9.42, "asymmetry": 0.23, "Vzz_axis": "towards a neighbouring Te", "isotope": "17O", "quadrupole_coupling_size_MHz": 5.83, "highest_NQR_line_MHz": 1.73}, "O7": {"Vzz_1e21_V_per_m2": 1.48, "asymmetry": 0.74, "Vzz_axis": "at 84° to its shortest bond (to W)", "isotope": "17O", "quadrupole_coupling_size_MHz": 0.919, "highest_NQR_line_MHz": 0.254}, "O8": {"Vzz_1e21_V_per_m2": -3.9, "asymmetry": 0.83, "Vzz_axis": "at 88° to its shortest bond (to W)", "isotope": "17O", "quadrupole_coupling_size_MHz": 2.41, "highest_NQR_line_MHz": 0.657}, "O9": {"Vzz_1e21_V_per_m2": -0.86, "asymmetry": 0.32, "Vzz_axis": "at 80° to its shortest bond (to W)", "isotope": "17O", "quadrupole_coupling_size_MHz": 0.534, "highest_NQR_line_MHz": 0.157}, "O10": {"Vzz_1e21_V_per_m2": 4.57, "asymmetry": 0.63, "Vzz_axis": "at 17° to its shortest bond (to W)", "isotope": "17O", "quadrupole_coupling_size_MHz": 2.83, "highest_NQR_line_MHz": 0.795}, "O11": {"Vzz_1e21_V_per_m2": 1.81, "asymmetry": 0.9, "Vzz_axis": "at 19° to its shortest bond (to W)", "isotope": "17O", "quadrupole_coupling_size_MHz": 1.12, "highest_NQR_line_MHz": 0.301}, "O12": {"Vzz_1e21_V_per_m2": 10.7, "asymmetry": 0.44, "Vzz_axis": "towards a neighbouring Te", "isotope": "17O", "quadrupole_coupling_size_MHz": 6.6, "highest_NQR_line_MHz": 1.91}, "O13": {"Vzz_1e21_V_per_m2": 10.5, "asymmetry": 0.51, "Vzz_axis": "towards a neighbouring Te", "isotope": "17O", "quadrupole_coupling_size_MHz": 6.52, "highest_NQR_line_MHz": 1.87}}}, "structure": {"cell": {"a": 6.509, "b": 6.869, "c": 11.413, "alpha": 90.39, "beta": 98.11, "gamma": 93.61}, "sites": [["Y", "2i", 0.1279, 0.382, 0.3622], ["Y", "2i", 0.2749, 0.8682, 0.8845], ["W", "2i", 0.2461, 0.8917, 0.187], ["W", "2i", 0.3845, 0.3642, 0.6996], ["Te", "2i", 0.2526, 0.3936, 0.0467], ["Te", "2i", 0.3346, 0.8138, 0.562], ["O", "2i", 0.0215, 0.0904, 0.8596], ["O", "2i", 0.075, 0.3286, 0.1575], ["O", "2i", 0.1204, 0.6457, 0.4894], ["O", "2i", 0.1437, 0.4437, 0.7218], ["O", "2i", 0.179, 0.8378, 0.687], ["O", "2i", 0.234, 0.6766, 0.0461], ["O", "2i", 0.2852, 0.0579, 0.3097], ["O", "2i", 0.2926, 0.6631, 0.2798], ["O", "2i", 0.3153, 0.2474, 0.559], ["O", "2i", 0.3477, 0.0512, 0.0685], ["O", "2i", 0.4182, 0.1556, 0.799], ["O", "2i", 0.483, 0.5831, 0.8568], ["O", "2i", 0.5003, 0.3965, 0.3755]], "relaxed_in": "r²SCAN", "starting_structure": "a guess, made by putting other elements into another crystal's structure, and relaxing or resizing it with learned potentials"}, "ground_state": {"method": "r²SCAN", "program": "dft", "energy_above_hull_meV_per_atom": 0, "magnetic_order": "none"}, "notes_on_the_results": {"notes": ["By Löwdin's projections, O12's p orbital along the axis of Vzz holds 1.48 electrons, and the two across it 1.79 each on average; O13's p orbital along the axis of Vzz holds 1.48 electrons, and the two across it 1.77 each on average; O2's p orbital along the axis of Vzz holds 1.46 electrons, and the two across it 1.79 each on average. These counts move charge from anions to cations, so they compare only between sites with like neighbours, and to about 0.03 electron. In our tests such counts followed large changes of a gradient, but not always those of about 10%.", "Where the asymmetry is near 1, Vzz's sign and axis say little."]}, "run_times": {"this_property": ["r²SCAN single point with electric field gradients (38 atoms, 80 k-points): 43 s on 16 vCPUs (Intel Xeon).", "r²SCAN single point (38 atoms, 80 k-points): 50 s on 16 vCPUs (Intel Xeon).", "Together these used 25 vCPU-minutes."]}}